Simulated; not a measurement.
{"formula": "LaRuBN", "space_group": "P4/nmm", "property": "surface energy and work function", "of": {"face": "(1 1 0)", "termination": "half a plane of Ru, with LaBN at 1.33 Å beneath it as cut"}, "method": {"name": "r²SCAN on a slab", "program": "dft", "known_error": "In our r²SCAN tests on four faces of Fe and Ni, work functions were 0.25 to 1.0 eV too low, and Fe's mean surface energy matched measurement; other magnets' are untested."}, "notes": ["The slab was started in the crystal's magnetic order, and no other was tried at the face.", "The surface stress is rough: in our test on one face of a metal, it went from 0.8 to 1.9 N/m with the mesh and the thickness.", "The cut leaves half of one plane on each side, and a face that ends in a whole plane can have very different values.", "The cut breaks 14.3 La–La (3.77 to 3.78 Å), 9.5 La–N (2.67 Å), 9.5 La–Ru (3.21 Å), 9.5 Ru–B (2.27 Å) and 4.8 Ru–Ru (2.67 Å) bonds per nm², besides 9.5 La–B (2.99 Å) contacts, for the two new faces together.", "The slab is bare and stoichiometric. A learned potential (PET-OMat) chose its cut and starting positions, from which r²SCAN relaxed it. A reconstruction may have been missed, and no other thickness was tried."], "caution": "The crystal's structure or ground state is in some doubt; see the notes after the results.", "structure": {"origin_choice": 2, "cell": {"a": 3.774, "c": 7.87}, "sites": [["La", "2c", 0.25, 0.25, 0.3297], ["Ru", "2a", 0.75, 0.25, 0], ["B", "2c", 0.25, 0.25, 0.8407], ["N", "2c", 0.25, 0.25, 0.6534]], "relaxed_in": "r²SCAN", "starting_structure": "a calculated one, made by putting other elements into a structure from the Materials Project or the Crystallography Open Database and relaxing it with the learned potential PET-OMat", "slab": {"atoms": 64, "thickness_A": 10.7, "surface_cell": {"a": 5.34, "b": 15.74, "gamma": 90.0}}}, "values": {"surface_energy_J_per_m2": 1.25, "work_function_eV": 2.83, "tensile_surface_stress_averaged_over_directions_N_per_m": 1.9, "outer_atoms_move_out_from_slab_middle_A": {"Ru": -0.23}}, "ground_state": {"method": "r²SCAN", "program": "dft", "energy_above_hull_meV_per_atom": 15, "magnetic_order": "antiferromagnetic", "kind_of_order_is_decided_in_this_method": false}, "notes_on_the_results": {"notes": ["Another cut of this face gives 1.33 J/m², as the mean of its two sides.", "Another cut of this face gives 1.34 J/m².", "The remaining notes are on the crystal's structure and ground state.", "The magnetic order is undecided, since the lowest states are too close to rank with confidence. Only some starts reach its moments, and DFT often gives such a metal moments that the real one lacks, so this one's may not be real."]}, "run_times": {"this_property": ["The learned potential PET-OMat, first guess at the structure, which DFT may not use (16 atoms): 7 s on 4 vCPUs (AMD EPYC).", "The learned potential PET-OMat, screening and relaxations of candidate slabs, 4 runs: from 43 s (at most 96 atoms, 1 face) to 3.0 min (at most 96 atoms, 10 faces) on 16 vCPUs, summing to 6.5 min.", "r²SCAN relaxation in a fixed cell, 7 runs (spin-polarised, cell with vacuum): from 19 s (16 atoms, 100 k-points, 5 steps) to 7.5 min (64 atoms, 21 k-points, 7 steps) on 16 vCPUs, summing to 28 min.", "r²SCAN single point (16 atoms, 225 k-points, cell with vacuum): 50 s on 4 vCPUs (Intel Xeon).", "r²SCAN single point, 12 runs: from 16 s (16 atoms, 1,125 k-points, spin-polarised) to 5.0 min (64 atoms, 44 k-points, spin-polarised, cell with vacuum) on 16 vCPUs, summing to 19 min.", "Together these used 14 vCPU-hours.", "These runs were for 5 cuts of its faces together."]}}